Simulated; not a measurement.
{"formula": "Zr8C3N2", "space_group": "C2/m", "property": "surface energy and work function", "of": {"face": "(0 0 1)", "terminations": ["4 Zr, with C2N2 at 1.27 Å beneath it as cut", "C, with 4 Zr at 1.43 Å beneath it as cut"]}, "method": {"name": "r²SCAN on a slab", "program": "dft", "known_error": "In our r²SCAN tests, work functions were 0.2 eV too low on average and up to 0.7 (37 faces of 16 crystals), and five elements' mean surface energies within 21% of measurement; compounds' are untested."}, "notes": ["The surface stress is rough: in our test on one face of a metal, it went from 0.8 to 1.9 N/m with the mesh and the thickness.", "The cut breaks 31.8 Zr–Zr (3.38 to 3.52 Å) and 8.0 Zr–C (2.33 to 2.34 Å) bonds per nm², for the two new faces together.", "The slab's two sides differ, so its energy and stress are their means, and any pair of numbers is in the order of the terminations.", "The slab is bare and stoichiometric. A learned potential (PET-OMat) chose its cut and starting positions, from which r²SCAN relaxed it, with its middle held. A reconstruction may have been missed, and no other thickness was tried."], "values": {"mean_surface_energy_J_per_m2": 2.3, "work_function_eV": [4.53, 4.84], "mean_tensile_surface_stress_averaged_over_directions_N_per_m": 1.4, "outer_atoms_move_out_from_slab_middle_A": [{"Zr": -0.03}, {"C": -0.27}]}, "structure": {"cell": {"a": 11.428, "b": 6.597, "c": 5.742, "beta": 109.82}, "sites": [["Zr", "4i", 0.1203, 0, 0.7411], ["Zr", "4i", 0.3761, 0, 0.2734], ["Zr", "8j", 0.1249, 0.2419, 0.2638], ["C", "2a", 0, 0, 0], ["C", "4h", 0, 0.2507, 0.5], ["N", "4i", 0.2501, 0, 0.5012]], "relaxed_in": "r²SCAN", "starting_structure": "a calculated one from the Alexandria database", "slab": {"atoms": 26, "thickness_A": 10.8, "surface_cell": {"a": 6.6, "b": 6.6, "gamma": 120.0}}}, "ground_state": {"method": "r²SCAN", "program": "dft", "energy_above_hull_meV_per_atom": 27, "magnetic_order": "none"}, "notes_on_the_results": {"notes": ["Another cut of this face gives 2.32 J/m²."]}, "run_times": {"this_property": ["The learned potential PET-OMat, first guess at the structure, which DFT may not use (13 atoms): 7 s on 4 vCPUs (Intel Xeon).", "The learned potential PET-OMat, screening and relaxations of candidate slabs, 3 runs (at most 112 atoms): from 38 s (1 face) to 3.9 min (15 faces) on 16 vCPUs (AMD EPYC), summing to 5.2 min.", "r²SCAN relaxation in a fixed cell, 2 runs (cell with vacuum): 4 s (26 atoms, 42 k-points, 5 steps) and 6 s (65 atoms, 18 k-points, 6 steps) on one H100 GPU.", "r²SCAN relaxation in a fixed cell, 2 runs (cell with vacuum, 5 steps): 25 s (26 atoms, 36 k-points) and 90 s (52 atoms, 24 k-points) on 16 vCPUs.", "r²SCAN single point, 3 runs: from 81 s (65 atoms, 45 k-points, cell with vacuum) to 94 s (52 atoms, 45 k-points, cell with vacuum) on 16 vCPUs, summing to 4.3 min.", "r²SCAN single point, 4 runs: from 90 s (26 atoms, 90 k-points, cell with vacuum) to 2.6 min (13 atoms, 1,260 k-points) on 4 vCPUs, summing to 7.2 min.", "r²SCAN single point (26 atoms, 81 k-points, cell with vacuum): 4 s on one H100 GPU.", "Together these used 3.5 vCPU-hours and 13 s of an H100.", "These runs were for 4 cuts of its faces together."]}}